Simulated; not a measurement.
{"series": "Exchange of acac in In(acac)3 with a co-reactant, in the gas", "what_changes": "the co-reactant", "about": "These values are gathered from the members' own records, and the series may have further members that aren't given here. A pair of members is compared in the methods that have both. The methods disagree on it if two put it in opposite orders, each by more than any stated margin, and it's otherwise too close to tell if one is within that margin. Signs are counted likewise. A percentage is null where the mean size is within the margin. Agreement between methods doesn't show that they're right.", "quantities": [{"quantity": "the reaction's enthalpy at 298 K, in kJ/mol", "methods_and_checks": ["Single points, in Gaussian bases, on PBE0-D3(BJ) structures, with shared vibrational and spin–orbit terms. CCSD(T) is in a triple-zeta basis, with MP2's correction to quadruple zeta. A member may never have been made. The check that follows covers only the members that are marked as within it. On 30 measured exchange enthalpies (nearly all the mean, per ligand, of replacing all of a centre's halides, methyls or hydrides with HF or water), ωB97M-V is off by a mean of 5 kJ/mol (11%), and passes the marks that were set beforehand."], "members": [{"member": "HF, which leaves F on the centre and gives H–acac", "ωB97M-V": 39.5, "PBE0-D3(BJ)": 31.7, "r²SCAN-D4": 34.9, "ωB97M(2)": 42.1}, {"member": "NH3, which leaves NH2 on the centre and gives H–acac", "ωB97M-V": 105.5, "PBE0-D3(BJ)": 95.7, "r²SCAN-D4": 107.3, "ωB97M(2)": 107.8}, {"member": "H2O, which leaves OH on the centre and gives H–acac", "ωB97M-V": 83.7, "PBE0-D3(BJ)": 74.8, "r²SCAN-D4": 81.4, "ωB97M(2)": 84.5}], "agreement": {"margin": 4.0, "all methods": {"on_each_member's_sign": {"agree": 3, "disagree": 0}, "on_each_pair's_order": {"agree": 3, "disagree": 0}}, "PBE0-D3(BJ) against ωB97M-V": {"on_each_member's_sign": {"agree": 3, "disagree": 0}, "on_each_pair's_order": {"agree": 3, "disagree": 0}, "mean_difference": -8.83, "mean_absolute_difference_as_percent_of_the_mean_size": 11.6, "mean_absolute_difference_in_changes_between_members_as_percent_of_their_mean_size": 3.0}, "r²SCAN-D4 against ωB97M-V": {"on_each_member's_sign": {"agree": 3, "disagree": 0}, "on_each_pair's_order": {"agree": 3, "disagree": 0}, "mean_difference": -1.7, "mean_absolute_difference_as_percent_of_the_mean_size": 3.8, "mean_absolute_difference_in_changes_between_members_as_percent_of_their_mean_size": 9.7}, "ωB97M(2) against ωB97M-V": {"on_each_member's_sign": {"agree": 3, "disagree": 0}, "on_each_pair's_order": {"agree": 3, "disagree": 0}, "mean_difference": 1.9, "mean_absolute_difference_as_percent_of_the_mean_size": 2.5, "mean_absolute_difference_in_changes_between_members_as_percent_of_their_mean_size": 2.7}}}, {"quantity": "the saddle point's enthalpy over the separate reactants at 298 K, in kJ/mol", "methods_and_checks": ["Single points, in Gaussian bases, on PBE0-D3(BJ) structures, with shared vibrational and spin–orbit terms. CCSD(T) is in a triple-zeta basis, with MP2's correction to quadruple zeta. A member may never have been made. The check that follows covers only the members that are marked as within it. A check on 9 measured activation energies (of β-hydride elimination from alkyls of B, Al and Ga, and of the decay of SiH4, Si2H6 and GeH4) missed its marks, as only 5 gave a saddle in PBE0. With ωB97M-V added for such saddles, 9 of the same cases give one, and ωB97M-V is off by a mean of 10 kJ/mol (6.3%), and most on Si2H6, whose saddle lies under its products. Its changes between like molecules are 83% off, and too few are clear for a verdict. Any complex of the two reactants isn't calculated here. Where a Lewis acid meets a base such as NH3 or H2O, the barrier from their complex can be higher by 100 kJ/mol or more."], "members": [{"member": "HF, which leaves F on the centre and gives H–acac", "note": "In enthalpy the saddle lies below the separate products, so parting those takes more than this barrier.", "ωB97M-V": 7.5, "PBE0-D3(BJ)": 9.6, "r²SCAN-D4": -2.8, "ωB97M(2)": 15.4}, {"member": "NH3, which leaves NH2 on the centre and gives H–acac", "note": "PBE0-D3(BJ) gave no saddle here that could be followed down to both sides, so for this barrier the structures and vibrations of the saddle and the reactants are ωB97M-V's. In enthalpy the saddle lies below the separate products, so parting those takes more than this barrier.", "ωB97M-V": 81.9, "PBE0-D3(BJ)": 67.9, "r²SCAN-D4": 77.4, "ωB97M(2)": 86.3}], "agreement": {"margin": 4.0, "all methods": {"on_each_member's_sign": {"agree": 1, "disagree": 0, "too_close_to_tell": 1}, "on_each_pair's_order": {"agree": 1, "disagree": 0}}, "PBE0-D3(BJ) against ωB97M-V": {"on_each_member's_sign": {"agree": 2, "disagree": 0}, "on_each_pair's_order": {"agree": 1, "disagree": 0}, "mean_difference": -5.95, "mean_absolute_difference_as_percent_of_the_mean_size": 18.0, "mean_absolute_difference_in_changes_between_members_as_percent_of_their_mean_size": 21.6}, "r²SCAN-D4 against ωB97M-V": {"on_each_member's_sign": {"agree": 1, "disagree": 0, "too_close_to_tell": 1}, "on_each_pair's_order": {"agree": 1, "disagree": 0}, "mean_difference": -7.4, "mean_absolute_difference_as_percent_of_the_mean_size": 16.6, "mean_absolute_difference_in_changes_between_members_as_percent_of_their_mean_size": 7.8}, "ωB97M(2) against ωB97M-V": {"on_each_member's_sign": {"agree": 2, "disagree": 0}, "on_each_pair's_order": {"agree": 1, "disagree": 0}, "mean_difference": 6.15, "mean_absolute_difference_as_percent_of_the_mean_size": 13.8, "mean_absolute_difference_in_changes_between_members_as_percent_of_their_mean_size": 4.7}}}]}